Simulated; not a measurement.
{"formula": "C10H6F3LiN6", "space_group": "P-1", "property": "orbital make-up of the electronic states", "method": {"name": "r²SCAN+rVV10, with Löwdin's projections of the states", "program": "our DFT code", "known_error": "In our tests on 61 crystals, our DFT code and VASP agreed within 0.05 eV on a centre and 1 point on a share nine times in ten, but another choice of orbitals often changes a share by 10 to 60% of itself, and typically moves a centre by 0.1 eV, or by 0.3 for an early metal's d and 0.7 for a metal's p."}, "notes": ["Our DFT code projects the states on free atoms' orbitals, made orthogonal by Löwdin's method, and our own script averages over energy, so counts and shares are approximate.", "A shell's centre is the mean energy of the middle 80% of its filled states, over all its element's atoms, and its marks are the means around their 10% and 90% points. Its count includes its share of the bonds, so a formally empty shell has one too.", "What a shell has below the lowest energy that is counted, as in the 2s bands of N, O and F, is left out, so its count can be short.", "Energies are from the valence-band top, and states are counted down to −12 eV. A shell may have gaps between its marks, so its centre is a mean and needn't be a level. Weight in a distant band can pull a mark far out, and the centre too.", "The shares of the highest filled and the lowest empty state are means over any states that are degenerate with them. Those within 0.3 eV can differ, since a flatter band nearby can outweigh that state.", "The rest of the states lies in shells that aren't named, such as most elements' outer s, or in no orbital, as between the atoms. Most metals' empty p shells aren't projected on, so their neighbours' counts and shares take in part of that weight.", "The remaining notes are on the crystal's structure and ground state.", "In a crystal of molecules, the gap in r²SCAN+rVV10 was typically 35 to 45% narrower than by G₀W₀ in our tests."], "values": {"filled_shells": {"C 2p": {"electrons_per_atom": 2.4, "centre_eV": -4.94, "lower_mark_eV": -9.3, "upper_mark_eV": -1.6}, "N 2p": {"electrons_per_atom": 3.6, "centre_eV": -3.06, "lower_mark_eV": -6.2, "upper_mark_eV": -1.2}, "H 1s": {"electrons_per_atom": 0.6, "centre_eV": -5.04, "lower_mark_eV": -6.8, "upper_mark_eV": -2.3}, "F 2p": {"electrons_per_atom": 5.2, "centre_eV": -5.72, "lower_mark_eV": -9.3, "upper_mark_eV": -3.9}}, "shares_within_0.3_eV_of_the_valence_band_top_percent": {"C 2p": 67, "N 2p": 29, "F 2p": 2, "the rest": 1}, "shares_within_0.3_eV_of_the_conduction_band_bottom_percent": {"N 2p": 50, "C 2p": 46, "the rest": 3}, "shares_of_the_highest_filled_state_percent": {"C 2p": 71, "N 2p": 25, "F 2p": 3, "the rest": 1}, "shares_of_the_lowest_empty_state_percent": {"N 2p": 50, "C 2p": 47, "the rest": 3}}, "structure": {"cell": {"a": 8.336, "b": 8.564, "c": 10.082, "alpha": 99.86, "beta": 100.43, "gamma": 114.91}, "sites": [["Li", "2i", 0.2334, 0.4598, 0.256], ["C", "2i", 0.1422, 0.8826, 0.4746], ["C", "2i", 0.1643, 0.6044, 0.7501], ["C", "2i", 0.1582, 0.0604, 0.8575], ["C", "2i", 0.1985, 0.2073, 0.9741], ["C", "2i", 0.2931, 0.8315, 0.1439], ["C", "2i", 0.3178, 0.0096, 0.5643], ["C", "2i", 0.3365, 0.6004, 0.7574], ["C", "2i", 0.3591, 0.2719, 0.4692], ["C", "2i", 0.4133, 0.1896, 0.5644], ["C", "2i", 0.4354, 0.8599, 0.2718], ["N", "2i", -0.0039, 0.788, 0.3992], ["N", "2i", 0.0263, 0.6064, 0.7455], ["N", "2i", 0.2309, 0.3244, 0.068], ["N", "2i", 0.3112, 0.3357, 0.3886], ["N", "2i", 0.4169, 0.9797, 0.6696], ["N", "2i", 0.4276, 0.727, 0.3286], ["H", "2i", 0.036, 0.9412, 0.8556], ["H", "2i", 0.1315, 0.0959, 0.7597], ["H", "2i", 0.2736, 0.0301, 0.8668], ["H", "2i", 0.331, 0.5303, 0.6544], ["H", "2i", 0.3587, 0.5291, 0.833], ["H", "2i", 0.4489, 0.7367, 0.7883], ["F", "2i", 0.1511, 0.6671, 0.1035], ["F", "2i", 0.2267, 0.9504, 0.1632], ["F", "2i", 0.3665, 0.8562, 0.0348]], "relaxed_in": "r²SCAN+rVV10", "starting_structure": "a measured one from the Crystallography Open Database"}, "ground_state": {"method": "r²SCAN+rVV10", "program": "our DFT code", "energy_above_hull_meV_per_atom": 373, "magnetic_order": "none"}, "notes_on_the_results": {"notes": ["The remaining notes are on the crystal's structure and ground state.", "Its volume ends 7% smaller than in the measured structure from which it began. The calculation leaves out thermal and zero-point expansion."]}, "run_times": {"this_property": ["Our DFT code, r²SCAN+rVV10 single point with density of states (52 atoms, 48 k-points, 384-point k-mesh for the density of states): 2.3 min on 16 vCPUs (AMD EPYC)."]}}